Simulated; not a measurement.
{"formula": "NaMn(CO3)2", "space_group": "P-1", "property": "band gap", "method": {"name": "HSE06, without phonons or spin–orbit coupling", "program": "dft", "known_error": "In our tests on 44 magnetic insulators of 3d metals, HSE06 missed the measured gap, mostly an edge of absorption, by 0.7 eV on average, and was usually too wide."}, "notes": ["Whether the gap is direct is judged in the zone of the magnetic cell, which is twice as large as the crystal's primitive cell and folds its bands.", "Excitations within a partly filled d shell can absorb light far below this gap.", "The remaining notes are on the crystal's structure and ground state.", "r²SCAN+U can choose the wrong magnetic order, or give one to a crystal that really has none."], "values": {"band_gap_eV": 2.99, "gap_type": "indirect", "least_direct_gap_eV": 3.05, "sizes_of_the_largest_moments_within_atomic_spheres_μB": {"Mn": 3.4}}, "structure": {"cell": {"a": 4.626, "b": 4.785, "c": 5.907, "alpha": 91.31, "beta": 111.52, "gamma": 118.05}, "sites": [["Na", "1a", 0, 0, 0], ["Mn", "1g", 0, 0.5, 0.5], ["C", "2i", 0.4832, 0.2518, 0.7162], ["O", "2i", 0.223, 0.2888, 0.7173], ["O", "2i", 0.2378, 0.4968, 0.2889], ["O", "2i", 0.4672, 0.9839, 0.7325]], "relaxed_in": "r²SCAN+U (U = 1.7 eV on Mn)", "starting_structure": "a calculated one, made by putting other elements into a structure from the Materials Project or the Crystallography Open Database and relaxing it with the learned potential PET-OMat"}, "ground_state": {"method": "r²SCAN+U", "program": "dft", "energy_above_hull_meV_per_atom": 0, "band_gap_eV": 1.53, "magnetic_order": "antiferromagnetic"}, "run_times": {"this_property": ["HSE06 single point with band energies (20 atoms, 45 k-points, bands at 10 k-points, spin-polarised): 54 s on 16 vCPUs (Intel Xeon)."]}}